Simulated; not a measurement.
{"material": "amorphous Hf₆₀Al₄₀ oxide", "nominal_atomic_percent": {"Al": 14.29, "Hf": 21.43, "O": 64.29}, "how_its_cells_were_made": "The learned potential PET-MAD-S 1.6 cooled 6 melts of about 98 atoms (starting temperature 4300 to 4500 K) at 94 to 98 K/ps, with its pressure corrected to DFT's, to 45% of their starting temperature, and then to 300 K in a few ps. VASP, in r²SCAN+rVV10 without spin, then relaxed each glass's atoms and volume at 0 K. Springs kept the hot anions from pairing. So fast a quench leaves more disorder than a real glass has, and the composition may really crystallise or unmix.", "cell": "Number 4 of 6. One cell's values scatter about the glass's.", "atoms_in_the_cell": {"Al": 14, "Hf": 21, "O": 63}, "structure": {"method": "A learned potential's quench, last relaxed in r²SCAN+rVV10 by our DFT code.", "cubic_cell_side_angstrom": 10.229, "positions_angstrom": {"Al": [[6.93, 7.47, 9.45], [8.97, 1.67, 2.61], [1.61, 1.27, 3.21], [1.77, 7.94, 7.5], [3.18, 4.38, 10.1], [6.71, 9.92, 7.61], [0.63, 5.04, 9.18], [4.26, 6.9, 10.09], [0.86, 7.07, 2.38], [2.01, 6.21, 4.75], [3.69, 5.36, 2.76], [0.02, 5.21, 6.68], [1.37, 7.54, 10.15], [9.98, 10.01, 7.98]], "Hf": [[8.3, 5.1, 4.26], [6.95, 0.53, 0.84], [8.2, 2.14, 5.61], [7.78, 4.42, 1.1], [0.99, 2.61, 5.64], [3.98, 9.6, 9.07], [3.85, 1.95, 1.14], [0.74, 3.96, 1.98], [8.17, 7.9, 1.97], [8.88, 2.57, 9.0], [6.54, 9.87, 4.33], [3.68, 0.67, 5.94], [3.4, 4.79, 6.74], [5.23, 7.12, 4.98], [6.49, 5.22, 7.57], [5.74, 2.39, 8.6], [8.34, 7.78, 6.37], [0.32, 9.46, 4.66], [3.89, 8.96, 2.42], [5.74, 2.93, 3.54], [0.62, 10.11, 0.76]], "O": [[7.28, 1.03, 8.96], [8.39, 9.24, 7.78], [4.58, 8.45, 0.58], [6.98, 3.64, 4.99], [5.04, 1.43, 4.71], [1.02, 9.86, 2.81], [2.21, 8.03, 1.47], [10.1, 8.09, 1.16], [10.16, 3.94, 7.95], [4.95, 0.73, 7.58], [0.37, 8.84, 6.61], [9.94, 0.88, 9.45], [3.79, 5.62, 0.93], [8.62, 9.06, 4.66], [0.8, 8.89, 9.12], [6.43, 8.54, 6.06], [4.4, 3.23, 9.8], [1.16, 7.66, 4.07], [8.2, 2.17, 0.9], [1.82, 5.54, 2.97], [5.84, 2.16, 1.71], [2.57, 0.37, 0.16], [9.38, 6.23, 2.76], [7.43, 1.51, 3.67], [2.9, 7.54, 9.08], [7.58, 3.09, 7.41], [5.05, 3.74, 7.29], [2.2, 3.28, 0.8], [1.51, 4.73, 5.79], [0.52, 6.44, 8.01], [7.39, 8.79, 0.33], [2.56, 6.93, 6.27], [0.45, 1.77, 1.81], [1.84, 0.68, 5.02], [2.44, 4.76, 8.59], [6.79, 7.75, 3.53], [7.69, 6.39, 0.64], [9.86, 1.42, 6.96], [1.53, 2.99, 3.7], [5.06, 0.82, 10.08], [9.81, 1.37, 4.32], [4.06, 3.62, 2.65], [2.86, 2.56, 6.44], [2.87, 9.49, 7.33], [9.48, 3.86, 5.48], [1.11, 5.86, 0.47], [5.79, 8.74, 8.59], [3.8, 5.33, 4.68], [3.26, 0.8, 2.69], [8.65, 10.13, 2.0], [7.04, 6.08, 5.62], [7.84, 6.68, 8.08], [4.45, 9.13, 4.63], [5.77, 9.88, 2.4], [4.2, 7.08, 3.12], [6.72, 4.76, 2.77], [4.9, 6.2, 6.83], [7.09, 0.64, 6.15], [9.71, 4.08, 0.15], [5.62, 6.19, 9.27], [9.52, 6.34, 5.54], [9.07, 3.61, 2.78], [7.04, 3.86, 9.53]]}}, "density": {"method": "The volume that VASP's r²SCAN+rVV10 gave after the learned potential's quench.", "known_error": "It was 4% from the measured density (root mean square) in 45 oxide glasses and dense films.", "g_per_cm3": 7.97}, "thermal_conductivity": {"method": "Calculated by the harmonic theory of Allen and Feldman, in r²SCAN+rVV10 without spin, by our plane-wave PAW DFT code. That relaxed the cell's atoms again at its volume, to 0.003 eV/Å, and found its force constants by perturbation theory, at 500 eV and Γ. They were interpolated to 4×4×4 wavevectors, with the long-ranged forces of the Born charges. A mode's diffusivity sums its couplings to the others by the heat flux, and we gave that sum's delta function a Gaussian's standard deviation of 1.3 meV, which is four spacings of the lower half of the modes. The modes have Bose–Einstein statistics, and the structure is frozen at every temperature. Anharmonicity, the long free paths of sound waves, any electrons' heat and a film's interfaces are left out.", "known_error": "It usually reads low, and it failed its check on films. For about 55 bulk oxide glasses at room temperature, it gave a median 0.8 of the measured value, and 0.65 to 1.1 for eight in ten. About a quarter of those were measured as diffusivities, which we multiplied by our own heat capacities. For 19 oxide and nitride films the median was 0.8 too, but that range was 0.5 to 1.6, and it predicted the changes between one laboratory's films no better than assuming none. In–Zn and In–Ga–Zn oxides read 0.45 to 0.75, and no oxide of Hf or Zr could be checked. Other temperatures are nearly unchecked, and the cold values can be much lower still, as Si₃N₄'s was at 100 K.", "at_300_k_w_per_m_k": 0.994, "along_x_y_and_z_at_300_k_w_per_m_k": [0.97, 0.953, 1.06], "by_temperature_w_per_m_k": {"100 K": 0.402, "150 K": 0.606, "200 K": 0.774, "250 K": 0.901, "300 K": 0.994, "400 K": 1.11, "500 K": 1.18, "600 K": 1.22}}, "dielectric_response": {"method": "Perturbation theory in r²SCAN+rVV10 by our DFT code, on a shifted 2×2×2 mesh, with the ions' part from the harmonic modes at Γ. One soft mode can dominate that part in a cell.", "known_error": "These weren't themselves checked against measurements. In 356 oxide cells both constants were a median 2% above those of a method in VASP, whose static constant erred by about 25% against measured oxides. That one was 1.6 to 1.8 times too high for five of nine films with much La or Zr, and only 0.4 to 0.6 of the four highest measured constants, those of Nb₂O₅, SrTa₂O₆, LaLuO₃ and a bismuth borate.", "electronic_dielectric_constant": 4.07, "static_dielectric_constant": 20.0, "mean_born_charges_e": {"Al": 3.07, "Hf": 4.89, "O": -2.31}}, "run_times": ["r²SCAN+rVV10 relaxation, perturbation theory with a field and Allen–Feldman sums in our DFT code (98 atoms): 587 s on 16 vCPUs (AMD EPYC)."]}